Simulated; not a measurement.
{"property": "capture of carriers at a defect's level", "host": "rutile SnO₂", "formula": "SnO2", "space_group": "P4_2/mnm", "defect": "Ag on a site of Sn", "symbol": "Ag_Sn", "level": "(+1/0)", "series": ["Capture at the levels of Ag_Sn in rutile SnO₂", "Capture at the (+1/0) level of Ag_Sn in rutile SnO₂, alone and with a neighbouring defect", "Capture at the (+1/0) level of defects on a site of Sn in rutile SnO₂", "Capture at the (+1/0) level of Ag on a cation's site, in several hosts"], "method": "Every value is calculated by DFT, and not measured, in our plane-wave PAW DFT code. Each is under its method's name: the screened hybrid HSE06; DD-r²SCAN, which is r²SCAN with a share of 1/ε∞ = 0.243 of unscreened exact exchange; the middle-range hybrid HISS; or plain r²SCAN, whose gap is too narrow. The cell has 120 sites, on r²SCAN's lattice, with one mean-value k-point and smooth cutoffs centred on 510 eV (HSE06 and HISS) and 540 eV (DD-r²SCAN and r²SCAN). Each charge's start came from a search of many sites, shapes and spins in r²SCAN and HSE06. HSE06 relaxed those starts. To find two states that a downhill path joins, one charge's structure is then given the other charge and relaxed. Each method relaxed both states at those spins, and followed each along the line through the minima, with closed shells kept unpolarised. Lower electronic states were searched for at both minima's structures, and not at the other points. The points take a looser SCF tolerance than the default, which moved a test's energy by under 0.2 meV. Where the carrier leaves its orbital on the defect, the difference of the two curves is extended as a straight line. Levels have Kumagai and Oba's correction (Phys. Rev. B 89, 195205), and count from that method's own band edges. The ions beyond the cell are added, as a second vibration that a point charge displaces, to the relaxation energies, Huang–Rhys factors, light, barriers and cross-sections. Cross-sections follow Alkauskas, Yan and Van de Walle (Phys. Rev. B 90, 075202), on each method's anharmonic curves. All take HSE06's electron–phonon coupling with the bands within 26 meV of the edge, uncorrected for the cell's charge, and a point charge's Sommerfeld factor at HSE06's harmonic mean mass. That analysis is by our own code. There is no spin–orbit coupling, dispersion term, vibrational entropy or narrowing of the gap by vibrations.", "lab_check": {"result": "This kind missed most of the marks that were set before it was compared with measurements. Only its levels passed. The figures are HSE06's, mostly for Si, Ge and GaN, and no gate oxide or silicon nitride was checked.", "levels": "Passed in HSE06 and DD-r²SCAN, and missed in the other two. 55 of 57 were found, and missed by 0.13 eV on average (10% of the gap), and by up to 0.67. DD-r²SCAN's missed by 0.13, HISS's by 0.18 and r²SCAN's by 0.28. Differences within a host missed by 0.14 eV, which is 90% of their mean size, though those over 0.2 eV had the right sign in 93% of pairs. The only three in oxides (Ga₂O₃ and ZnO) were all about 0.4 eV too shallow (34 to 71% of their depth). HSE06's gaps of GaN and AlN are 8% too narrow, and the other hybrids' 5 to 16% too wide. Oxides' gaps may be further off.", "relaxation_energies": "Missed. 20 were too large by 0.17 eV on average (53% of the measured mean), as an offset and not a factor, and the other hybrids' were larger still. In GaN about 0.07 eV of that comes from how the measured ones are defined. Changes within a host were good to 28%, and those over 0.1 eV had the right sign in 96% of pairs. Ten phonon energies were 37% too low, largely as they leave out the ions beyond the cell.", "light": "Missed. All 16 energies were too low, by 0.45 eV on average (17%; DD-r²SCAN's missed by 12% and HISS's by 11%) and by up to 1.3 in ZnO, though changes over 0.2 eV within a host all had the right sign. Ten widths in GaN were within 11% on average, but their order was unreliable.", "cross_sections": "Missed badly. 30 of 44 got a value. The 16 that release under three times their relaxation energy were off by a median factor of 10, and by up to 10⁵. The other 14 were off by a median factor of about 6,000, and by up to 10¹⁰ or more, nearly all too low, as were all 7 at attractive centres.", "barriers": "Missed. The cross-sections' own had a value for only 11, which missed by 0.02 eV on average, or as much as their size. Of the 16 classical barriers on the curves, 8 were under 0.1 eV, and the rest were 0.12 to 2.3 eV. So a high barrier or a small cross-section here doesn't show that the real capture is slow."}, "known_error": "A random sample, of 69 levels of 25 defects, was repeated in HSE06 in a cell about twice as large, at one k-point. In gaps over 2 eV the levels moved by 0.3% of the gap on average, the relaxation energies by 1.5% of their mean and the barriers by 5% of theirs. In narrower gaps those were 1.3%, 7% and 27%, the last mostly in a few cases. Cross-sections typically moved under twofold, but at worst by over 10⁵ (in Ge). By the later, fuller set of those repeats, about one in nine distances between the minima, and one in seven Huang–Rhys factors, moved by 10% or more. Searching 26 crossings in all coordinates changed their barriers by about 20% of their mean, and lowered 5 by over 0.1 eV. In a small cell, VASP's HSE06 repeated 172 sums of the two relaxation energies to 0.3% of their mean in the wider gaps, and to 0.5% in the narrower. In one more it ended in another electronic state, and was 55% higher. A barrier that rests on an extended curve is rough. Searching 47 defects again, with three times the random moves, found a state that was over 0.1 eV lower at 5 of their 154 stable charges (3%), all in oxides.", "definitions": "Q is the mass-weighted distance along the straight line from the higher charge's minimum (x = 0) to the lower's (x = 1). A charge's relaxation energy is its energy at the other's structure above its own minimum. Its phonon energy is from the cell's curvature along Q about that minimum, and its Huang–Rhys factor counts the phonons in its relaxation. A barrier on the curves is the least classical energy at which the two states meet, with the carrier at its band's edge. Tunnelling or a crossing off the line can make a real activation energy far lower, and a repulsive centre's field adds to it. Marcus's is (released − λ)²/4λ, for the mean relaxation energy λ, where the two are within twofold. A capture is inverted if it releases more than the final charge's relaxation energy. Light's energies are vertical ones, between the level and that band's edge. They're given where they lie in the gap and both charges keep the carrier on the defect, and don't show that it glows. A width is at half height, for a Gaussian. It takes one vibration along the line for all those in the cell, and so is narrower than they would give wherever soft and stiff ones both take part. A cross-section is for direct capture by many phonons alone, into one final structure, and is the coefficient over √(3kT/m), with the density-of-states mass. It leaves out capture through excited or hydrogen-like states, other vibrations, Auger capture and light, so a real one can be far larger. The carrier is taken to be in its band, though many oxides trap holes by themselves. A host's atom between the sites, with an empty site beside it, has sometimes just swung aside by about 1 Å, with its bonds whole. A small v is a vacancy.", "notes_with_values_in_HSE06_unless_they_name_another_method": ["Some of these results are doubtful; see the notes after them."], "band_gap_eV": {"HSE06": 2.86, "DD-r²SCAN": 3.99, "HISS": 4.05, "r²SCAN": 1.78}, "level_above_valence_band_eV": {"HSE06": 0.86, "DD-r²SCAN": 1.24, "HISS": 1.18, "r²SCAN": 0.3}, "distance_between_the_minima_u½Å": {"HSE06": 1.55, "DD-r²SCAN": 1.56, "HISS": 1.61, "r²SCAN": 1.41}, "longest_move_of_an_atom_Å": {"HSE06": 0.16, "DD-r²SCAN": 0.17, "HISS": 0.17, "r²SCAN": 0.14}, "part_of_each_relaxation_energy_from_ions_beyond_the_cell_eV": 0.28, "states": [{"charge": 1, "net_spin_μB": 0, "structure_in_HSE06": "One Ag lies on a 6-fold site of Sn, with 6 O at 2.00 to 2.01 Å.", "relaxation_energy_eV": {"HSE06": 0.82, "DD-r²SCAN": 0.87, "HISS": 0.94, "r²SCAN": 0.65}, "phonon_energy_meV": {"HSE06": 47, "DD-r²SCAN": 48, "HISS": 50, "r²SCAN": 43}, "Huang_Rhys_factor": {"HSE06": 15.0, "DD-r²SCAN": 16.0, "HISS": 17.0, "r²SCAN": 12.0}}, {"charge": 0, "net_spin_μB": 1, "structure_in_HSE06": "One Ag lies on a 6-fold site of Sn, with 6 O at 2.02 to 2.17 Å.", "relaxation_energy_eV": {"HSE06": 0.9, "DD-r²SCAN": 0.95, "HISS": 1.02, "r²SCAN": 0.75}, "phonon_energy_meV": {"HSE06": 45, "DD-r²SCAN": 46, "HISS": 47, "r²SCAN": 43}, "Huang_Rhys_factor": {"HSE06": 17.0, "DD-r²SCAN": 18.0, "HISS": 19.0, "r²SCAN": 14.0}}], "electron_capture": {"reaction": "Ag_Sn(+1) + e⁻ → Ag_Sn(0)", "centre": "attractive", "energy_released_eV": {"HSE06": 2.0, "DD-r²SCAN": 2.75, "HISS": 2.87, "r²SCAN": 1.48}, "barrier_rests_on_an_extended_curve_in": "HSE06, DD-r²SCAN, HISS and r²SCAN", "Marcus's_barrier_eV": {"HSE06": 0.37, "DD-r²SCAN": 0.93, "HISS": 0.91, "r²SCAN": 0.22}, "emitted_light_eV": {"HSE06": 1.1, "DD-r²SCAN": 1.8, "HISS": 1.84, "r²SCAN": 0.73}, "its_width_at_0_K_eV": {"DD-r²SCAN": 0.52, "HISS": 0.53, "r²SCAN": 0.45}, "absorbed_light_that_frees_the_carrier_eV": {"HSE06": 2.82, "DD-r²SCAN": 3.62, "HISS": 3.8}, "doubts_on_the_cross_section": "An attractive centre often captures much faster through its hydrogen-like states.", "direct_multiphonon_cross_section_at_300_K_cm²": {"HSE06": 8.8e-18, "DD-r²SCAN": 1.3e-22, "HISS": 1.3e-22, "r²SCAN": 1.2e-16}, "its_range_among_the_hybrids_in_decades": 4.8, "in_HSE06": {"coupling_eV_per_u½Å": 0.026, "coupling_taken_at": "Ag_Sn(0)", "Sommerfeld_factor_at_300_K": 7.0, "coefficient_at_300_K_cm³_per_s": 2.1e-10, "cross_section_cm²": {"150 K": 6.8e-18, "450 K": 1.8e-17}, "its_activation_energy_near_300_K_eV": 0.03}}, "hole_capture": {"reaction": "Ag_Sn(0) + h⁺ → Ag_Sn(+1)", "centre": "neutral", "energy_released_eV": {"HSE06": 0.86, "DD-r²SCAN": 1.24, "HISS": 1.18, "r²SCAN": 0.3}, "barrier_on_the_curves_eV": {"HSE06": 0.0, "DD-r²SCAN": 0.05, "HISS": 0.02, "r²SCAN": 0.05}, "Marcus's_barrier_eV": {"HSE06": 0.0, "DD-r²SCAN": 0.03, "HISS": 0.01, "r²SCAN": 0.06}, "emitted_light_eV": {"DD-r²SCAN": 0.37, "HISS": 0.25}, "absorbed_light_that_frees_the_carrier_eV": {"HSE06": 1.77, "DD-r²SCAN": 2.19, "HISS": 2.21, "r²SCAN": 1.05}, "doubts_on_the_cross_section": "The coupling along the line is very weak, as it is where symmetry forbids it, so other vibrations, or a band just past the edge, may carry the capture. The coupling was taken at a minimum beyond the stretch over which the curves follow one orbital, so it may be another orbital's. The coupling is that of one of several orbitals of nearly the same energy, so the carrier's own may differ.", "direct_multiphonon_cross_section_at_300_K_cm²": {"HSE06": 6.9e-19, "DD-r²SCAN": 2.6e-19, "HISS": 4.8e-19, "r²SCAN": 8.8e-20}, "its_range_among_the_hybrids_in_decades": 0.4, "in_HSE06": {"coupling_eV_per_u½Å": 0.0003, "coupling_taken_at": "Ag_Sn(+1)", "Sommerfeld_factor_at_300_K": 1.0, "coefficient_at_300_K_cm³_per_s": 6.9e-12, "cross_section_cm²": {"150 K": 1.1e-18, "450 K": 5.2e-19}, "its_activation_energy_near_300_K_eV": -0.02}}, "agreement_between_methods": {"the_level_lies": {"in the gap's lower half": "HSE06, DD-r²SCAN, HISS and r²SCAN"}, "the_lower_barrier_on_the_curves_is": {"the hole's": "HSE06, DD-r²SCAN, HISS and r²SCAN"}, "the_electron's_capture_is": {"inverted": "HSE06, DD-r²SCAN, HISS and r²SCAN"}, "the_hole's_capture_is": {"inverted": "HSE06, DD-r²SCAN and HISS", "not inverted": "r²SCAN"}, "range_of_λ_among_the_hybrids_as_percent_of_its_mean": 13}, "atoms_in_HSE06": {"orbital_that_takes_the_carrier": "By Löwdin's projections at x = 0.5 and one k-point, which can make like atoms differ, it has 27% on Ag1 (mostly d), 20% on O3 (mostly p) and 20% on O4 (mostly p), and 2% on the half of the atoms that is furthest from the defect.", "bonds_and_near_distances_that_change_most_Å_from_+1_to_0": ["O4–Ag1 2.006 → 2.168", "O3–Ag1 2.007 → 2.168", "Sn4–O4 2.122 → 2.023", "Sn3–O3 2.122 → 2.023", "O4–Sn1 2.086 → 2.019", "O3–Sn2 2.086 → 2.019"], "columns": "atom | place at x = 0, in Å from the defect's middle | move to x = 1, in Å | moments at x = 0 and 1, in μB | Bader charges likewise", "nearest_atoms": ["Ag1 | 0.00 0.00 0.00 | 0.00 0.00 0.00 | 0.00 0.34 | 1.64 1.51", "O1 | -1.41 -1.42 0.00 | -0.01 -0.01 0.00 | 0.00 0.03 | -1.08 -1.13", "O2 | 1.41 1.42 0.00 | 0.01 0.01 0.00 | 0.00 0.03 | -1.08 -1.13", "O3 | 0.90 -0.90 1.55 | 0.06 -0.06 0.14 | 0.00 0.22 | -1.07 -1.18", "O4 | -0.90 0.90 -1.55 | -0.06 0.06 -0.14 | 0.00 0.22 | -1.07 -1.18", "O5 | -0.90 0.90 1.55 | 0.01 0.00 0.03 | 0.00 0.03 | -1.07 -1.12", "O6 | 0.90 -0.90 -1.55 | -0.01 0.00 -0.03 | 0.00 0.03 | -1.07 -1.12", "Sn1 | 0.00 0.00 -3.21 | -0.02 0.02 0.00 | 0.00 0.01 | 2.63 2.63", "Sn2 | 0.00 0.00 3.21 | 0.02 -0.02 0.00 | 0.00 0.01 | 2.63 2.63", "Sn3 | 2.40 -2.40 1.59 | -0.01 0.01 0.03 | 0.00 0.01 | 2.63 2.63", "Sn4 | -2.40 2.40 -1.59 | 0.01 -0.01 -0.03 | 0.00 0.01 | 2.63 2.63", "O7 | -3.27 1.44 -3.19 | -0.05 0.04 -0.03 | 0.00 0.01 | -1.30 -1.31"]}, "curves_in_HSE06": {"columns": "x | Q in u½Å | the cell's energy in eV above its own minimum, of Ag_Sn(+1) | of Ag_Sn(0). Brackets mark a point that the curve leaves out, as one charge's electrons are changing their state there or before it, and a dash one that wasn't obtained.", "points": ["-1.73 | -2.67 | 2.643 | –", "-1.33 | -2.06 | 1.435 | –", "-0.92 | -1.42 | 0.631 | –", "-0.48 | -0.75 | 0.162 | (1.003)", "0.00 | 0.00 | 0.000 | (0.622)", "0.25 | 0.39 | 0.038 | 0.346", "0.50 | 0.77 | 0.146 | 0.150", "0.75 | 1.16 | 0.317 | 0.037", "1.00 | 1.55 | 0.542 | 0.000", "1.49 | 2.30 | 1.109 | 0.131", "2.05 | 3.17 | (1.903) | 0.585", "2.64 | 4.10 | (2.734) | 1.382", "3.30 | 5.11 | – | 2.568"]}, "host_crystal": {"primitive_cell_Å": ["0.0000 0.0000 3.2007", "4.7596 0.0000 0.0000", "0.0000 4.7596 0.0000"], "supercell_matrix": [[-2, 2, -1], [2, -1, -2], [-2, -2, 1]], "nearest_image_Å": 12.4, "means_over_directions_in_r²SCAN": {"optical_permittivity": 4.12, "static_permittivity": 11.2, "mean_longitudinal_optical_phonon_meV": 79}, "masses_of_one_band_and_valley_in_HSE06": {"electron": {"density_of_states": 0.23, "harmonic_mean": 0.23}, "hole": {"density_of_states": 1.4, "harmonic_mean": 1.4}}}, "notes_on_the_results": {"notes_with_values_in_HSE06_unless_they_name_another_method": ["At the other charge's structure Ag_Sn(+1) has a lower electronic state than the one whose values are given: by 0.08 eV in DD-r²SCAN (net spin 0 μB) and 0.11 eV in HISS (net spin 0 μB).", "In HSE06 the carrier changes its orbital on the defect between the minima. The curves keep to one orbital, so barriers beyond that change are less sure."]}, "run_times": ["HSE06 relaxation and search for lower electronic states in our DFT code, 3 runs (120 atoms): 18 to 23 s each on one H100.", "HSE06 in our DFT code: both charges' relaxations, the points of both curves, and the searches for lower electronic states (120 atoms): 150 s on one H100.", "HSE06 relaxation of the perfect supercell, and band edges in the primitive cell, in our DFT code (120 atoms): 16 s on one H200.", "HSE06 electron–phonon couplings with the band edges in our DFT code (120 atoms): 101 s on one H100.", "DD-r²SCAN in our DFT code: both charges' relaxations, the points of both curves, and the searches for lower electronic states (120 atoms): 191 s on one H100.", "DD-r²SCAN relaxation of the perfect supercell, and band edges in the primitive cell, in our DFT code (120 atoms): 12 s on one H200.", "HISS in our DFT code: both charges' relaxations, the points of both curves, and the searches for lower electronic states (120 atoms): 192 s on one H100.", "HISS relaxation of the perfect supercell, and band edges in the primitive cell, in our DFT code (120 atoms): 22 s on one H200.", "r²SCAN in our DFT code: both charges' relaxations, the points of both curves, and the searches for lower electronic states (120 atoms): 709 s on 32 vCPUs (AMD EPYC 9755).", "r²SCAN relaxation of the perfect supercell, and band edges in the primitive cell, in our DFT code (120 atoms): 14 s on 32 vCPUs (Intel Xeon)."]}